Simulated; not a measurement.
{"formula": "Sc2IO6", "space_group": "P4_2/mnm", "property": "electric field gradients and quadrupole couplings", "method": {"name": "r²SCAN", "program": "dft", "known_error": "In our tests on 74 crystals, 83 quadrupole couplings of various elements lay typically 10% from the measured ones, and within 25% four times in five, though small ones can be far off."}, "notes": ["The gradients are for atoms at rest. Vzz is the tensor's principal value of largest size. A coupling is the size of eQVzz/h, for the isotope's tabulated quadrupole moment Q (Stone, IAEA, INDC(NDS)-0833, 2021). A site's number counts its element's sites in the structure's order.", "Spin–orbit coupling is left out, which can move the gradients at and beside I. In our tests it moved some heavy elements' by next to nothing, and Bi's in Bi₂Se₃ by over half."], "caution": "Some of these results are doubtful; see the notes after them.", "structure": {"cell": {"a": 4.782, "c": 9.585}, "sites": [["Sc", "4e", 0, 0, 0.3336], ["I", "2a", 0, 0, 0], ["O", "4f", 0.2947, 0.2947, 0], ["O", "8j", 0.3096, 0.3096, 0.3417]], "relaxed_in": "r²SCAN", "starting_structure": "a calculated one from the Alexandria database"}, "values": {"sites": {"Sc": {"Vzz_1e21_V_per_m2": 2.74, "asymmetry": 0.44, "isotope": "45Sc", "quadrupole_coupling_size_MHz": 14.6, "highest_NQR_line_MHz": 3.07}, "I": {"Vzz_1e21_V_per_m2": -3.8, "asymmetry": 0.19, "Vzz_axis": "at right angles to c", "isotope": "127I", "quadrupole_coupling_size_MHz": 63.1, "highest_NQR_line_MHz": 18.8}, "O1": {"Vzz_1e21_V_per_m2": 13.1, "asymmetry": 0.24, "isotope": "17O", "quadrupole_coupling_size_MHz": 8.09, "highest_NQR_line_MHz": 2.4}, "O2": {"Vzz_1e21_V_per_m2": 11.9, "asymmetry": 0.24, "isotope": "17O", "quadrupole_coupling_size_MHz": 7.39, "highest_NQR_line_MHz": 2.19}}}, "ground_state": {"method": "r²SCAN", "program": "dft", "energy_above_hull_meV_per_atom": 71, "magnetic_order": "none"}, "notes_on_the_results": {"notes": ["By Löwdin's projections, I's p orbital along the axis of Vzz holds 0.86 electrons, and the two across it 0.83 each on average. These counts move charge from anions to cations, so they compare only between sites with like neighbours, and to about 0.03 electron. In our tests an imbalance of under 0.2 electron followed the gradient poorly.", "At Sc, O1 and O2, a coarser mesh of k-points may change the gradient by up to a quarter, or by 0.04 × 10²¹ V/m² where it is small."]}, "run_times": {"this_property": ["r²SCAN single point with electric field gradients (18 atoms, 968 k-points): 16 s on 16 vCPUs (Intel Xeon).", "r²SCAN single point with electric field gradients (18 atoms, 432 k-points): 37 s on 4 vCPUs (Intel Xeon).", "r²SCAN single point (18 atoms, 432 k-points): 46 s on 4 vCPUs (Intel Xeon).", "Together these used 9.8 vCPU-minutes."]}}